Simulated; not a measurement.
{"material": "amorphous SiO₂/largely crystalline HfO₂ with an oxide layer of 75% Ga and 25% Pr", "family": "dipole layers between amorphous silica and largely crystalline hafnia", "design": {"dopant": "Ga", "codopant": "Pr", "share": 25}, "added_cations_1e14_per_cm2": {"Ga": 5.44, "Pr": 1.81}, "method": "Learned potentials made this structure. NEP89 quenched the two films, and PET-MAD relaxed them, and then, with every mass set to 25 u, melted the middle of the stack at 5000 K, held it at 3200 K for 4.5 ps, cooled it to 1400 K in 9 ps and then to 100 K, and relaxed it. r²SCAN in our DFT code at 500 eV (PAW, Γ point, dipole correction) then relaxed it for up to 12 steps, towards 0.12 eV/Å. Atoms tagged 0 stayed where the potentials put them, and those tagged 2 moved as one body. The undoped stacks' and crystalline oxides' values were calculated beforehand in our DFT code, with the same PAW files. A threshold shift is the vacuum step of a blank, which is the same stack with a layer of HfO₂, less this stack's. The learned potential is poor for open 4f shells, so it melted La in place of Pr, and only the DFT relaxation tells the two apart. There Pr is trivalent, with its 4f electrons held in the core, so their levels are left out of the gap.", "check_against_measurements": "This method missed its check: for six elements, differences between mean shifts were 0.32 V off, where 0.25 was allowed and predicting no change gives 0.44. That supports a large change's direction, and not its size. The other quantities are unchecked. No measured shift was compared for Ga. No measured shift was compared for Pr.", "limits": "There is no silicon channel, gate metal or fixed charge, and the layer was put at the interface by hand. The potentials have no explicit long-range electrostatics. PET-MAD's energies favour large dipoles more than r²SCAN's do, so it probably exaggerates differences between layers. The slab's free faces can set its gap. The melt's height is fixed by an assumed volume for each oxide, which the added thickness mostly repeats.", "note": "This is one small glass. Its step scatters from glass to glass by 0.6 to 1.2 V, depending on the layer, so only the mean of many is a prediction. A state's shares are as our DFT code divides it among the atoms, and another division would give other shares.", "caution": "Some of these results are doubtful; see the notes after them.", "zero_of_the_shifts": "The blank only adds HfO₂ to HfO₂, which should shift nothing, yet its vacuum step lies 0.26 ± 0.05 V from that of the stack with no layer, for an unknown cause. So the zero of these shifts is unsure by about that much, and those from the blank were mostly more negative than the measured ones. This layer's mean shift is negative from the blank and positive from the stack with no layer, so the calculation doesn't show which way it moves a threshold.", "threshold_shift_of_all_cells_V": {"mean": -0.034, "standard_error": 0.068, "cells": 127, "mean_from_the_stack_with_no_layer": 0.227}, "r2SCAN": {"vacuum_step_hafnia_less_silica_eV": -0.764, "slab_gap_eV": 4.23, "highest_filled_state_shares": {"O": 0.95, "Si": 0.0, "Hf": 0.04, "Ga": 0.0, "Pr": 0.0}, "lowest_empty_state_shares": {"O": 0.62, "Si": 0.07, "Hf": 0.07, "Ga": 0.11, "Pr": 0.13}, "threshold_shift_V": -0.212, "largest_force_left_eV_per_angstrom": 0.799, "dopants": {"Ga": {"effective_coordination_number": 4.27, "oxygen_bond_angstrom": 1.879, "share_of_its_oxygens_on_Si": 0.32, "share_of_its_oxygens_on_Hf": 0.59}, "Pr": {"effective_coordination_number": 5.09, "oxygen_bond_angstrom": 2.424, "share_of_its_oxygens_on_Si": 0.3, "share_of_its_oxygens_on_Hf": 0.7}}, "Si_O_Si_bridges": 42, "oxygens_on_one_Si": 12, "O_O_bonds": 0}, "structure_from_the_learned_potentials": {"cell_angstrom": [10.5, 10.5, 29.0], "elements": "O O O O O O Si O Si Si Si O O O O O Si Si Si O O O O O O Si Si Si O O O Si O O O O Si O O O O Si O O O O Si Si O O Si Si O O Si O O O O O Si Si Si Si O O O Si O O O Si O O Hf O O Hf O Hf O O O Hf O Hf O O O O Hf O Hf Hf Hf Hf O O O O O O Hf O O O Hf O Hf O O O O Hf O O Hf Hf O O O Hf O O Hf O Hf O O O Hf Hf O O O Hf Hf O O O O Hf O O Ga Ga O O O O O Ga Pr Ga Ga O O O O Ga O O Pr O", "tags": "10111001101101000101001001100010000101111001000010001111001111100101010121112212222122111221211121121122211112112222121221122112211122122111222111111111111111111111", "positions_angstrom": [[8.014, 2.591, 10.08], [5.072, 6.774, 6.625], [4.62, 3.846, 10.495], [9.909, 3.001, 11.806], [0.638, 8.308, 12.17], [7.881, 7.636, 6.288], [1.552, 8.604, 6.63], [4.922, 8.579, 10.375], [4.35, 5.315, 9.915], [4.148, 9.952, 6.463], [0.11, 9.753, 11.721], [1.393, 5.796, 12.639], [2.979, 3.093, 6.532], [7.41, 10.008, 15.105], [3.766, 5.393, 8.355], [9.77, 1.144, 8.719], [4.413, 2.364, 6.764], [8.033, 5.768, 13.038], [8.202, 1.289, 9.123], [3.396, 6.1, 11.0], [1.189, 4.68, 8.114], [5.832, 3.13, 6.456], [10.079, 9.703, 15.382], [2.469, 7.542, 7.495], [9.342, 5.638, 5.566], [0.354, 6.743, 11.827], [4.743, 9.904, 11.285], [9.357, 4.074, 6.013], [6.7, 7.83, 8.479], [0.802, 9.751, 7.494], [0.727, 6.616, 10.226], [0.252, 5.694, 8.975], [4.373, 0.968, 5.915], [9.897, 6.681, 7.974], [2.63, 5.498, 6.032], [7.437, 8.109, 10.862], [3.447, 0.871, 8.917], [2.464, 2.508, 12.004], [0.582, 10.004, 10.188], [6.246, 10.261, 11.886], [8.992, 9.914, 11.921], [7.42, 2.819, 6.735], [1.883, 1.278, 8.733], [5.774, 6.084, 10.045], [0.444, 3.66, 5.925], [4.423, 2.023, 8.352], [1.805, 4.212, 6.657], [0.62, 0.262, 8.733], [6.15, 6.428, 18.026], [3.784, 10.035, 8.055], [9.432, 7.019, 6.434], [6.34, 7.835, 6.902], [3.696, 4.731, 13.278], [9.672, 4.717, 9.802], [6.184, 7.62, 9.968], [9.427, 6.407, 12.455], [8.34, 2.939, 5.327], [7.462, 1.465, 7.669], [3.784, 9.731, 12.554], [4.029, 0.6, 10.436], [2.995, 6.016, 12.572], [8.864, 3.779, 10.866], [3.651, 8.844, 13.901], [3.541, 6.37, 7.08], [8.438, 3.956, 7.411], [7.623, 10.438, 9.732], [2.795, 9.296, 5.757], [7.605, 9.685, 11.157], [5.598, 9.187, 6.337], [8.803, 1.182, 16.584], [0.24, 7.899, 5.891], [8.682, 10.095, 16.112], [7.824, 2.966, 21.654], [4.845, 2.365, 14.074], [2.267, 6.385, 19.549], [5.912, 2.735, 18.137], [7.823, 9.967, 21.655], [3.985, 1.212, 22.152], [5.896, 9.961, 18.141], [1.32, 6.462, 23.247], [7.868, 1.214, 23.612], [10.352, 6.464, 21.853], [10.351, 2.963, 21.855], [4.92, 4.706, 18.262], [2.615, 4.712, 23.623], [1.32, 2.962, 23.247], [8.97, 8.219, 19.99], [9.004, 1.257, 19.556], [6.556, 1.16, 19.92], [7.867, 4.714, 23.61], [6.574, 2.961, 23.242], [3.737, 8.232, 20.051], [9.237, 4.713, 22.139], [2.208, 3.103, 19.507], [4.215, 3.077, 12.29], [2.187, 9.922, 19.568], [0.174, 1.212, 23.668], [8.934, 4.7, 20.033], [6.959, 6.989, 13.222], [5.428, 1.211, 23.673], [1.616, 1.045, 16.488], [0.582, 9.858, 18.193], [1.32, 9.961, 23.248], [0.173, 4.713, 23.669], [2.574, 6.465, 21.666], [7.394, 7.38, 15.94], [7.526, 5.516, 16.383], [8.14, 5.012, 14.508], [10.389, 1.302, 18.024], [10.35, 9.962, 21.856], [8.579, 9.36, 17.625], [1.245, 1.281, 19.624], [5.098, 9.962, 21.86], [6.574, 6.461, 23.241], [2.615, 1.215, 23.624], [5.427, 8.211, 23.672], [4.93, 8.119, 18.448], [9.238, 1.212, 22.14], [8.799, 6.396, 17.996], [2.572, 2.966, 21.664], [7.825, 6.466, 21.654], [7.519, 6.386, 19.599], [1.182, 8.127, 19.844], [2.615, 8.214, 23.621], [3.987, 8.212, 22.15], [4.954, 8.805, 14.827], [10.175, 8.05, 18.402], [5.427, 4.712, 23.672], [7.866, 8.213, 23.609], [4.403, 1.236, 16.637], [7.516, 9.932, 19.476], [7.54, 3.0, 19.459], [0.173, 8.211, 23.669], [5.098, 2.962, 21.86], [3.7, 1.139, 19.834], [6.574, 9.961, 23.242], [9.238, 8.212, 22.139], [0.528, 3.205, 18.016], [6.372, 4.668, 19.785], [6.454, 8.174, 19.834], [5.099, 6.461, 21.858], [3.985, 4.712, 22.151], [2.572, 9.968, 21.665], [3.696, 4.674, 20.026], [0.856, 0.356, 14.757], [6.705, 8.281, 14.57], [0.716, 0.338, 12.765], [8.318, 3.867, 17.672], [3.283, 9.372, 17.886], [3.276, 7.35, 13.436], [1.13, 4.73, 19.924], [3.124, 10.436, 16.449], [6.465, 2.141, 15.762], [0.79, 2.266, 12.596], [10.111, 4.803, 18.527], [5.762, 4.483, 16.288], [2.536, 9.686, 14.825], [3.238, 3.547, 17.784], [7.797, 4.61, 11.845], [5.088, 1.119, 18.63], [0.981, 2.236, 14.418], [0.762, 6.345, 18.051], [2.895, 3.031, 15.572], [3.673, 6.443, 18.074]]}, "structure_after_r2SCAN": {"cell_angstrom": [10.5, 10.5, 29.0], "elements": "O O O O O O Si O Si Si Si O O O O O Si Si Si O O O O O O Si Si Si O O O Si O O O O Si O O O O Si O O O O Si Si O O Si Si O O Si O O O O O Si Si Si Si O O O Si O O O Si O O Hf O O Hf O Hf O O O Hf O Hf O O O O Hf O Hf Hf Hf Hf O O O O O O Hf O O O Hf O Hf O O O O Hf O O Hf Hf O O O Hf O O Hf O Hf O O O Hf Hf O O O Hf Hf O O O O Hf O O Ga Ga O O O O O Ga Pr Ga Ga O O O O Ga O O Pr O", "tags": "10111001101101000101001001100010000101111001000010001111001111100101010121112212222122111221211121121122211112112222121221122112211122122111222111111111111111111111", "positions_angstrom": [[8.017, 2.584, 10.066], [5.072, 6.774, 6.625], [4.762, 3.734, 10.389], [9.813, 2.954, 11.91], [0.746, 8.273, 12.144], [7.881, 7.636, 6.288], [1.552, 8.604, 6.63], [4.931, 8.57, 10.228], [4.398, 5.206, 9.873], [4.148, 9.952, 6.463], [0.149, 9.684, 11.66], [1.357, 5.702, 12.591], [2.979, 3.093, 6.532], [7.596, 9.548, 14.961], [3.766, 5.393, 8.355], [9.77, 1.144, 8.719], [4.413, 2.364, 6.764], [8.108, 5.775, 12.867], [8.202, 1.289, 9.123], [3.347, 5.837, 10.934], [1.189, 4.68, 8.114], [5.832, 3.13, 6.456], [10.275, 9.584, 15.052], [2.469, 7.542, 7.495], [9.342, 5.638, 5.566], [0.424, 6.731, 11.762], [4.77, 9.834, 11.204], [9.357, 4.074, 6.013], [6.7, 7.83, 8.479], [0.802, 9.751, 7.494], [0.79, 6.63, 10.17], [0.252, 5.694, 8.975], [4.373, 0.968, 5.915], [9.897, 6.681, 7.974], [2.63, 5.498, 6.032], [7.43, 8.062, 10.845], [3.447, 0.871, 8.917], [2.27, 2.516, 11.461], [0.572, 9.91, 10.114], [6.244, 10.178, 11.856], [9.03, 9.835, 11.885], [7.42, 2.819, 6.735], [1.883, 1.278, 8.733], [5.771, 6.049, 10.045], [0.444, 3.66, 5.925], [4.423, 2.023, 8.352], [1.805, 4.212, 6.657], [0.62, 0.262, 8.733], [6.526, 5.517, 17.898], [3.784, 10.035, 8.055], [9.432, 7.019, 6.434], [6.34, 7.835, 6.902], [3.572, 4.324, 13.139], [9.739, 4.676, 9.821], [6.186, 7.573, 9.948], [9.423, 6.488, 12.228], [8.34, 2.939, 5.327], [7.462, 1.465, 7.669], [3.683, 9.461, 12.295], [4.102, 0.642, 10.442], [2.975, 5.68, 12.499], [8.89, 3.745, 10.855], [3.635, 8.537, 13.618], [3.541, 6.37, 7.08], [8.438, 3.956, 7.411], [7.637, 10.43, 9.736], [2.795, 9.296, 5.757], [7.629, 9.63, 11.138], [5.598, 9.187, 6.337], [8.899, 0.764, 16.486], [0.24, 7.899, 5.891], [8.914, 9.74, 15.888], [8.347, 2.211, 21.249], [4.794, 1.933, 13.637], [2.74, 5.638, 19.141], [6.405, 2.029, 17.747], [8.346, 9.212, 21.25], [4.508, 0.457, 21.746], [6.354, 9.296, 17.783], [1.843, 5.706, 22.842], [8.39, 0.459, 23.207], [10.875, 5.708, 21.448], [10.874, 2.208, 21.45], [5.355, 3.875, 18.039], [3.137, 3.957, 23.218], [1.843, 2.206, 22.842], [9.471, 7.502, 19.609], [9.51, 0.487, 19.306], [7.028, 0.485, 19.551], [8.39, 3.959, 23.205], [7.097, 2.206, 22.836], [4.23, 7.502, 19.592], [9.76, 3.957, 21.734], [2.6, 2.328, 19.19], [4.096, 2.725, 11.943], [2.748, 9.101, 19.143], [0.697, 0.457, 23.262], [9.455, 4.011, 19.601], [6.96, 6.887, 13.149], [5.95, 0.456, 23.268], [2.046, 0.581, 16.179], [1.138, 9.082, 17.708], [1.843, 9.206, 22.842], [0.696, 3.958, 23.264], [3.096, 5.71, 21.26], [6.576, 6.96, 16.063], [7.686, 5.096, 16.153], [8.435, 5.08, 14.307], [10.841, 0.472, 17.734], [10.873, 9.206, 21.451], [9.056, 8.839, 17.283], [1.716, 0.463, 19.234], [5.621, 9.207, 21.455], [7.097, 5.706, 22.835], [3.138, 0.46, 23.219], [5.95, 7.456, 23.267], [5.481, 7.362, 17.872], [9.76, 0.457, 21.734], [9.025, 6.059, 17.47], [3.095, 2.211, 21.259], [8.348, 5.71, 21.249], [8.017, 5.644, 19.242], [1.656, 7.358, 19.394], [3.138, 7.459, 23.216], [4.509, 7.456, 21.745], [4.951, 8.787, 14.504], [10.621, 7.347, 17.998], [5.95, 3.956, 23.267], [8.389, 7.458, 23.204], [4.809, 0.662, 16.275], [7.953, 9.229, 19.134], [8.04, 2.267, 19.082], [0.696, 7.455, 23.264], [5.621, 2.206, 21.455], [4.183, 0.396, 19.456], [7.097, 9.205, 22.836], [9.761, 7.456, 21.734], [0.85, 2.408, 17.73], [6.876, 3.821, 19.544], [6.951, 7.44, 19.346], [5.622, 5.706, 21.453], [4.508, 3.956, 21.746], [3.095, 9.213, 21.26], [4.169, 3.939, 19.68], [1.159, 0.157, 14.535], [6.622, 8.002, 14.564], [0.807, 0.303, 12.606], [8.671, 3.517, 17.273], [3.787, 8.682, 17.404], [3.489, 6.98, 13.306], [1.623, 4.003, 19.54], [3.523, 9.868, 16.06], [6.706, 1.594, 15.395], [0.824, 2.244, 12.482], [10.519, 4.037, 18.045], [6.082, 3.827, 15.918], [2.503, 9.238, 14.545], [3.65, 2.783, 17.536], [7.797, 4.616, 11.732], [5.552, 0.409, 18.243], [1.271, 2.09, 14.25], [1.069, 5.556, 17.637], [3.258, 2.662, 15.317], [4.092, 5.667, 17.643]]}, "notes_on_the_results": {"known_limit": "Where our DFT code holds a lanthanide's 4f shell in the core, it uses pslibrary's PAW files with an added f projector. That projector was set by agreement with VASP, so a repeat in VASP isn't wholly independent. "}, "run_times": ["melt and quench of 2 cells with the learned potential PET-MAD, 64 runs (164 atoms): 2,189 to 5,315 s each on 4 vCPUs (AMD EPYC, Intel Xeon).", "r²SCAN relaxation in our DFT code, 127 runs (164 atoms): 112 to 1,288 s each on 16 vCPUs (AMD EPYC, Intel Xeon).", "HSE06 single point in our DFT code, 4 runs (164 atoms): 423 to 804 s each on 16 vCPUs (AMD EPYC, Intel Xeon).", "r²SCAN relaxation in our DFT code (164 atoms): 599 s on 16 vCPUs (AMD EPYC)."]}